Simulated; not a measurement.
{"formula": "Fe3Rh4Ga", "space_group": "P4/mmm", "property": "Bader charges", "method": {"name": "r²SCAN, with Bader's analysis of the density", "program": "our DFT code", "known_error": "In our tests on over 100 crystals, our DFT code's and VASP's mean charges of an element differed by 0.01 e in the median, and by about 0.3 e at most, in perchlorates, where our DFT code's match a calculation with all the electrons."}, "notes": ["A Bader charge is not an oxidation state: in a salt it's usually smaller, and in an alloy it also counts how the atoms share the space.", "Our own script averages the atoms' charges, and gives any maximum of the density on a bond between two like atoms of a non-metal or metalloid to those atoms.", "Electrons between the atoms, as in an electride, count as an atom's unless the density has a maximum there.", "The remaining notes are on the crystal's structure and ground state.", "r²SCAN puts the magnetic metals Cr, Fe and Co too low in energy beside many of their compounds, so one that has been made can seem unstable, most of all where that element is among its competing phases.", "r²SCAN can give a metal moments that are too large, or that the real one lacks, and can choose the wrong order."], "caution": "The crystal's structure or ground state is in some doubt; see the notes after the results.", "values": {"mean_charges_e": {"Fe": 0.69, "Rh": -0.66, "Ga": 0.55}, "mean_basin_volumes_Å3": {"Fe": 10.2, "Rh": 16.4, "Ga": 11.1}}, "structure": {"cell": {"a": 4.231, "c": 5.983}, "sites": [["Fe", "1a", 0, 0, 0], ["Fe", "1b", 0, 0, 0.5], ["Fe", "1c", 0.5, 0.5, 0], ["Rh", "4i", 0, 0.5, 0.2502], ["Ga", "1d", 0.5, 0.5, 0.5]], "relaxed_in": "r²SCAN", "starting_structure": "a calculated one from the Alexandria database"}, "ground_state": {"method": "r²SCAN", "program": "our DFT code", "energy_above_hull_meV_per_atom": 1, "magnetic_order": "ferromagnetic"}, "notes_on_the_results": {"notes": ["The remaining notes are on the crystal's structure and ground state.", "The ground state leaves out spin–orbit coupling, which is strong on Rh, and can change or remove the moments, and with them the order and any gap."]}, "run_times": {"this_property": ["Our DFT code, r²SCAN single point with Bader charges (8 atoms, 810 k-points, spin-polarised): 77 s on 4 vCPUs (AMD EPYC)."]}}